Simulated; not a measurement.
{"formula": "Fr3OsH7", "space_group": "Fmm2", "property": "spin–orbit splittings at the band edges", "method": {"name": "r²SCAN with spin–orbit coupling", "program": "dft", "known_error": "In our tests on 11 semiconductors with no atom heavier than tellurium, r²SCAN's split-off energies were typically 5% under the measured ones (in Carrier and Wei, arXiv:cond-mat/0403409), while its gaps are usually too narrow, and its spin splittings have had only one test against measurement (Sakano et al., arXiv:1205.3005)."}, "notes": ["The bands, and so the gap, were made self-consistent with spin–orbit coupling, with no atom moved.", "The remaining notes are on the crystal's structure and ground state.", "Nearly all the compounds of Fr from which the hull is built are copies of like elements' compounds, so a missing competing phase is likelier than usual.", "The gap in r²SCAN is typically 20 to 30% too narrow, by our tests."], "structure": {"cell": {"a": 9.196, "b": 9.986, "c": 9.042}, "sites": [["Fr", "4a", 0, 0, 0], ["Fr", "8b", 0.25, 0.25, 0.2411], ["Os", "4a", 0, 0, 0.4863], ["H", "4a", 0, 0, 0.6732], ["H", "8c", 0, 0.1738, 0.4867], ["H", "8d", 0.1041, 0, 0.3356], ["H", "8d", 0.1752, 0, 0.5397]], "relaxed_in": "r²SCAN", "starting_structure": "a guess, made by putting other elements into another crystal's structure, with its cell estimated from like compounds, by learned potentials and a fit to DFT's volumes"}, "values": {"r²SCAN_gap_without_the_coupling_eV": 2.25, "r²SCAN_gap_with_the_coupling_eV": 2.18, "valence_top_at": "Γ", "conduction_bottom_at": "Γ", "valence_spin_splitting_meV": 2, "valence_spin_splitting_coefficient_α_eV_Å": "under 0.05", "conduction_spin_splitting_meV": 0, "conduction_spin_splitting_coefficient_α_eV_Å": "under 0.05"}, "ground_state": {"method": "r²SCAN", "program": "dft", "energy_above_hull_meV_per_atom": 0, "magnetic_order": "none"}, "notes_on_the_results": {"notes": ["Without the coupling, neither edge is a threefold level that lies clear of the other bands, so no split-off energy is given.", "Spins at the valence edge: the band's two branches lie 2.0 meV apart. The edge lies 0.028 Å⁻¹ from Γ, where time reversal makes them meet, and under 1 meV higher than the band there. Near Γ they have no splitting that is linear in k, or one with a coefficient under 0.05 eV Å. The fit gives about 0.035, which is too small to be resolved here.", "Spins at the conduction edge: the band's two branches lie within 1 meV of each other. Near Γ they have no splitting that is linear in k, or one with a coefficient under 0.05 eV Å. The fit gives about 0.016, which is too small to be resolved here."]}, "run_times": {"this_property": ["r²SCAN+SOC single point with band energies (11 atoms, 4×4×4 k-mesh, with a search for the band edges over many further k-points): 37 s on 16 vCPUs (AMD EPYC)."]}}